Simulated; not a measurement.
{"formula": "Ca2RhSbO6", "space_group": "P2_1/c", "property": "band gap", "method": {"name": "HSE06, without phonons or spin–orbit coupling, but for the values that name the coupling", "program": "dft"}, "notes": ["If this gap lies between the filled and the empty d levels of Rh, excitations within that shell can absorb light far below it.", "The change that spin–orbit coupling makes to the gap is from HSE06 made self-consistent with it.", "Coordinates of k are in the reciprocal axes of the conventional cell."], "values": {"band_gap_eV": 2.54, "gap_type": "indirect, but nearly direct", "valence_top_at": "zone-boundary point k = (0.5, 0.5, −0.5)", "conduction_bottom_at": "Γ", "least_direct_gap_eV": 2.56, "least_direct_gap_at": "zone-boundary point k = (0.5, 0.5, −0.5)", "band_gap_with_spin_orbit_eV": 2.51, "gap_type_with_spin_orbit": "direct, or nearly so", "least_direct_gap_with_spin_orbit_eV": 2.51}, "structure": {"cell": {"a": 5.426, "b": 5.597, "c": 9.377, "beta": 124.48}, "sites": [["Ca", "4e", 0.2317, 0.0582, 0.7482], ["Rh", "2a", 0, 0, 0], ["Sb", "2d", 0.5, 0, 0.5], ["O", "4e", 0.1517, 0.1952, 0.4496], ["O", "4e", 0.2524, 0.7076, 0.445], ["O", "4e", 0.3572, 0.0344, 0.2539]], "relaxed_in": "r²SCAN", "starting_structure": "a calculated one from the Alexandria database"}, "ground_state": {"method": "r²SCAN", "program": "dft", "energy_above_hull_meV_per_atom": 26, "band_gap_eV": 1.26, "band_gap_with_spin_orbit_eV": 1.22, "magnetic_order": "none"}, "notes_on_the_results": {"on_the_method": {"known_error": "In our tests on 13 compounds of Ru, Rh or Os without moments, to which it gave under 2.3 eV, HSE06's gap was always wider than the measured one, by 0.35 eV on average."}}, "run_times": {"this_property": ["HSE06 single point (20 atoms, 64 k-points): 30 s on 16 vCPUs (AMD EPYC).", "HSE06 single point with band energies (20 atoms, 18 k-points, bands at 1 k-point): 17 s on 16 vCPUs (AMD EPYC).", "HSE06+SOC single point with band energies (20 atoms, 18 k-points, bands at 1 k-point): 2.5 min on 16 vCPUs (AMD EPYC).", "Together these used 53 vCPU-minutes."]}}